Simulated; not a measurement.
{"formula": "SrAl2Sb2O7", "space_group": "R32", "property": "Raman spectrum", "method": {"name": "harmonic modes at Γ, from force constants, Born charges and Raman tensors by perturbation theory in r²SCAN, with Placzek's formula for a powder's areas at 532 nm and 300 K, off resonance", "program": "The DFT code, with our own scripts for the modes, their symmetries and their areas", "known_error": "In our tests on 40 insulators, half of 110 measured Raman lines were met within 1.4%, and nine in ten within 7%; the line of largest area was the one that is measured strongest in 8 of 10 crystals (whose spectra we took from memory), and no efficiency was set against a measured one."}, "notes": ["Strongest means of largest area. Widths aren't calculated, and a narrow line may stand taller.", "Only a few kinds of bond are examined in naming a mode's motion, so it may also stretch others.", "Stability away from Γ wasn't calculated.", "The values leave out spin–orbit coupling.", "The remaining notes are on the crystal's structure and ground state.", "The gap in r²SCAN is typically 20 to 30% too narrow, by our tests."], "caution": "Some of these results are doubtful; see the notes after them.", "structure": {"cell": {"a": 5.36, "c": 23.355}, "sites": [["Sr", "3a", 0, 0, 0], ["Al", "6c", 0, 0, 0.4263], ["Sb", "6c", 0, 0, 0.2214], ["O", "3b", 0, 0, 0.5], ["O", "18f", -0.0002, 0.613, 0.0672]], "relaxed_in": "r²SCAN", "starting_structure": "a calculated one, made by putting other elements into a structure from the Materials Project or the Crystallography Open Database and relaxing it with the learned potential PET-OMat"}, "values": {"lines_allowed_by_symmetry": 16, "strongest_line_cm-1": 436, "strongest_line_percent_of_area": 21, "strongest_line_efficiency_1e-9_per_cm_per_sr": 110, "total_efficiency_1e-9_per_cm_per_sr": 520, "lines": [{"frequency_cm-1": 53, "symmetry": "E", "area_percent_of_strongest": 92, "kinetic_energy_and_motion": "Sb 60%, O 30%"}, {"frequency_cm-1": 105, "symmetry": "E", "area_percent_of_strongest": 7, "kinetic_energy_and_motion": "O 47%, Sb 27%, Sr 25%"}, {"frequency_cm-1": 125, "symmetry": "E", "area_percent_of_strongest": 14, "kinetic_energy_and_motion": "Sr 57%, O 34%"}, {"frequency_cm-1": 127, "symmetry": "A1", "area_percent_of_strongest": 57, "kinetic_energy_and_motion": "Sb 87%"}, {"frequency_cm-1": 227, "symmetry": "E", "area_percent_of_strongest": "<1", "kinetic_energy_and_motion": "O 76%, Sb 16%; bends Al₂O₇ groups"}, {"frequency_cm-1": 254, "symmetry": "E", "area_percent_of_strongest": 20, "kinetic_energy_and_motion": "O 86%; bends Al₂O₇ groups"}, {"frequency_cm-1": 254, "symmetry": "A1", "area_percent_of_strongest": 6, "kinetic_energy_and_motion": "O 97%; bends Al₂O₇ groups"}, {"frequency_cm-1": 360, "symmetry": "E", "area_percent_of_strongest": 4, "kinetic_energy_and_motion": "O 55%, Al 36%; bends Al₂O₇ groups"}, {"frequency_cm-1": 383, "symmetry": "E", "area_percent_of_strongest": 9, "kinetic_energy_and_motion": "O 65%, Al 31%; bends Al₂O₇ groups"}, {"frequency_cm-1": 436, "symmetry": "A1", "area_percent_of_strongest": 100, "kinetic_energy_and_motion": "Al 53%, O 44%; stretches Al–O symmetrically"}, {"frequency_cm-1": 554, "symmetry": "E", "area_percent_of_strongest": 27, "kinetic_energy_and_motion": "O 77%; bends Al₂O₇ groups"}, {"frequency_cm-1": 568, "symmetry": "E", "area_percent_of_strongest": 26, "kinetic_energy_and_motion": "O 79%; stretches Sb–O"}, {"frequency_cm-1": 680, "symmetry": "A1", "area_percent_of_strongest": 81, "kinetic_energy_and_motion": "O 58%, Al 36%; bends Al₂O₇ groups"}, {"frequency_cm-1": 715, "symmetry": "E", "area_percent_of_strongest": 1, "kinetic_energy_and_motion": "O 64%, Al 36%; stretches Al–O antisymmetrically"}, {"frequency_cm-1": 717, "symmetry": "E", "area_percent_of_strongest": "<1", "kinetic_energy_and_motion": "O 65%, Al 35%; stretches Al–O antisymmetrically"}, {"frequency_cm-1": 758, "symmetry": "A1", "area_percent_of_strongest": 37, "kinetic_energy_and_motion": "O 87%; stretches Al–O symmetrically"}], "optical_modes_by_where_symmetry_allows_them": {"Raman": "5A1", "infrared": "6A2", "Raman and infrared": "11E"}, "mean_electronic_permittivity": 3.3}, "ground_state": {"method": "r²SCAN", "program": "dft", "energy_above_hull_meV_per_atom": 25, "magnetic_order": "none"}, "notes_on_the_results": {"notes": ["The line at 53 cm⁻¹ is 92% as strong as the strongest, so a small error could make them change places.", "In the vibration at 436 cm⁻¹, with the largest move of an atom taken as 0.1 Å, the first-order changes of length include +0.02 to +0.10 Å for Al–O (1.72 to 1.77 Å long, and changing most at 1.72), +0.02 Å for Sb–O (1.96 Å long) and −0.06 Å for Sr–O (2.60 Å long).", "For the three strongest lines, the sites with at least 15% of the kinetic energy are: Al (53%) and O2 (44%) in the A1 line at 436 cm⁻¹; Sb (60%) and O2 (29%) in the E line at 53 cm⁻¹; O2 (58%) and Al (36%) in the A1 line at 680 cm⁻¹. An element's sites are numbered in the structure's order.", "Polar modes are given at their transverse frequencies, with only the Raman area that is scattered within about 15 cm⁻¹ of those. Their longitudinal and oblique waves scatter at other frequencies, up to 1006 cm⁻¹, and are left out of the lines, the total and the shares."]}, "run_times": {"this_property": ["r²SCAN DFPT Γ-point phonons, permittivity and Born charges with their ground state (12 atoms, 49 k-points, further k-points of its own for the field's response): 29 s on 16 vCPUs (AMD EPYC).", "r²SCAN DFPT Raman tensors and χ⁽²⁾ with their ground state (12 atoms, 3×3×3 k-mesh, 4×4×4 k-mesh for the density and further k-points of its own for the field's response): 58 s on 16 vCPUs (Intel Xeon).", "Together these used 23 vCPU-minutes."]}}